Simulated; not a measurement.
{"formula": "Ca2Ni2Ge", "space_group": "C2/c", "property": "relaxed structure and formation energy", "method": {"name": "r²SCAN", "program": "dft", "known_error": "On alloys and other crystals with few anions or none in our tests, it missed measured formation enthalpies by 0.05 eV per atom and volumes by 1.5% on average. Its competing phases and elements may have used any of our builds. Put on one zero, their energies agreed within 0.13 meV per atom in nine of ten, but about one magnetic run in fifty ended in another state."}, "notes": ["A learned potential took the relaxation's first steps, and DFT finished it. No distortion of lower symmetry was looked for, except any that an order of spins or orbitals brings, so the crystal may be unstable against one.", "The hull is built from a list of measured and predicted phases of these elements, in the same method. Most of those were relaxed by a learned potential and then loosely by DFT, which in a few left the potential's cell as it was.", "In our tests the cohesive energies of 22 transition metals missed by 0.4 eV per atom on average, and a compound carries its elements' errors in proportion.", "The states at the Fermi level are averaged over about 0.1 eV.", "The formation energy is relative to fcc Ca, ferromagnetic fcc Ni and diamond Ge."], "values": {"formation_energy_eV_per_atom": -0.405, "energy_above_hull_meV_per_atom": 40, "cohesive_energy_eV_per_atom": 3.88, "band_gap_eV": 0.0, "states_at_fermi_level_per_eV_per_atom": 0.57, "unenhanced_sommerfeld_coefficient_mJ_per_K2_per_mol_of_atoms": 1.34, "density_g_per_cm3": 4.76, "volume_Å3_per_atom": 18.87, "magnetic_order": "none", "dimensions_of_bonding": 3, "is_polar": false, "nearest_neighbours_Å": {"Ni–Ge": 2.4, "Ca–Ni": 2.9}, "neighbours": {"Ca": "6 Ni at 2.90 to 3.06 Å, 4 Ge at 3.11 to 3.45 Å and 5 Ca at 3.41 to 3.53 Å", "Ni": "2 Ge at 2.40 and 2.42 Å, 2 Ni at 2.65 and 2.68 Å and 6 Ca at 2.90 to 3.06 Å", "Ge": "4 Ni (2 at 2.40 and 2 at 2.42 Å) and 8 Ca at 3.11 to 3.45 Å [icosahedron]"}, "lowest_mixture_of_other_formulas": [{"formula": "Ca4Ni4Ge3", "space_group": "Cmcm", "share_of_atoms": 0.44, "formation_energy_eV_per_atom": -0.534, "structure_is_from": "the Materials Project"}, {"formula": "CaNi3", "space_group": "R-3m", "share_of_atoms": 0.32, "formation_energy_eV_per_atom": -0.115, "structure_is_from": "the Materials Project"}, {"formula": "Ca2Ge", "space_group": "Pnma", "share_of_atoms": 0.24, "formation_energy_eV_per_atom": -0.723, "structure_is_from": "the Materials Project"}], "energy_above_that_mixture_meV_per_atom": 40}, "structure": {"cell": {"a": 9.118, "b": 5.519, "c": 7.652, "beta": 101.51}, "sites": [["Ca", "8f", 0.1523, 0.1251, 0.1519], ["Ni", "8f", 0.1243, 0.3689, 0.5028], ["Ge", "4e", 0, 0.6063, 0.25]], "relaxed_in": "r²SCAN", "before_relaxation": {"source": "a calculated one, made by putting other elements into a structure from the Materials Project or the Crystallography Open Database and relaxing it with the learned potential PET-OMat", "space_group": "C2/c", "cell": {"a": 9.235, "b": 5.549, "c": 7.639, "beta": 101.64}, "sites": [["Ca", "8f", 0.1518, 0.1283, 0.1518], ["Ni", "8f", 0.1255, 0.369, 0.5016], ["Ge", "4e", 0, 0.6144, 0.25]]}}, "notes_on_the_results": {"notes": ["Another structure of this formula, one built by analogy with a form of Ca₂Pd₂Ge, in space group Fdd2, lies 6 meV per atom below the crystal. That structure has a formation energy of −0.411 eV per atom and 19.1 Å³ per atom, and is listed with 10 atoms in its primitive cell. On its own mesh of k-points, that structure's gap is zero in r²SCAN.", "The relaxed crystal is itself among the listed phases, one built by analogy with a form of Ca₂Pt₂Ge.", "No lower state came from starting with parallel or opposed spins."]}, "run_times": {"relaxation_and_ground_state": ["The learned potential PET-OMat, first guess at the structure, which DFT may not use (10 atoms): 9 s on 4 vCPUs (AMD EPYC).", "r²SCAN single point, 3 runs (10 atoms): from 7 s (48 k-points, spin-polarised) to 2.9 min (192 k-points, spin-polarised, light settings) on 4 vCPUs (AMD EPYC), summing to 3.1 min.", "r²SCAN single point, 4 runs (10 atoms): from 6 s (192 k-points, spin-polarised, light settings) to 8 s (540 k-points) on 16 vCPUs (AMD EPYC), summing to 26 s.", "r²SCAN single point, 4 runs (spin-polarised, light settings): from 3 s to 3 s (both of those: 20 atoms, 96 k-points) on one H100 GPU, summing to 13 s.", "r²SCAN relaxation (10 atoms, 196 k-points, 5 steps): 31 s on 4 vCPUs (Intel Xeon 6975P-C).", "r²SCAN single point with band energies (10 atoms, 240 k-points, bands at 356 k-points): 3 s on one H100 GPU.", "Together these used 22 vCPU-minutes and 16 s of an H100."]}}